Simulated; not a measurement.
{"formula": "InAs2Se6", "space_group": "C2/c", "property": "lattice thermal conductivity", "of": {"temperature_K": 300}, "method": {"name": "the phonons' Boltzmann equation by relaxation times, with three-phonon and isotope scattering but none by electrons, and wave-like tunnelling between branches, on forces from r²SCAN+rVV10", "program": "The DFT code and phono3py 4.13, with our own scripts for the force constants", "known_error": "In our tests near 300 K, some in PBEsol, crystals that were too anharmonic for this method or had imaginary modes came out at 0.3 to 4 times the measured value."}, "notes": ["The crystal is taken as perfectly ordered, and any mixing of its elements on one kind of site, as in a solid solution, would usually lower the conductivity, and greatly if their masses differ widely.", "An element's sites are numbered in the order in which the structure lists them.", "The supercells' electrons are smeared by 0.2 eV, which weakens any anomaly that comes from the Fermi surface.", "Wavevectors q are in the reciprocal axes of the conventional cell."], "caution": "Some of these results are doubtful; see the notes after them.", "structure": {"cell": {"a": 13.681, "b": 12.244, "c": 7.869, "beta": 123.3}, "sites": [["In", "4e", 0, 0.1503, 0.25], ["As", "8f", 0.1968, 0.4039, 0.4884], ["Se", "8f", 0.0636, 0.4476, 0.9856], ["Se", "8f", 0.1388, 0.2501, 0.5955], ["Se", "8f", 0.1415, 0.0445, 0.1855]], "relaxed_in": "r²SCAN+rVV10", "starting_structure": "a calculated one from the Alexandria database"}, "values": {"conductivity_W_per_m_K": null}, "ground_state": {"method": "r²SCAN+rVV10", "program": "dft", "energy_above_hull_meV_per_atom": 109, "magnetic_order": "none"}, "notes_on_the_results": {"notes": ["The conductivity isn't settled, since the fitted force constants give imaginary phonons, among them one of 7i cm⁻¹ at the zone-boundary point q = (1, 0, 0) (in the Brillouin zone of C2/c), with 79% of its kinetic energy on Se (58% on Se3 and 11% on Se1) and 13% on In, which may be the fit's error or a real instability.", "With the imaginary modes simply left out, phono3py gives 0.41 W/(m K) at 300 K, as a mean over directions, with principal values from 0.23 to 0.72. That is by relaxation times and tunnelling, and without four-phonon scattering. It may be far off, and counts as no value. In our test in DFT, five real crystals with modes of up to 110i cm⁻¹ came out at 0.3 to 1.9 times their measured conductivities.", "In r²SCAN+rVV10 the crystal has no gap, or one of under 0.1 eV. Heat that electrons carry, which is most of a good metal's, is left out, and so is their scattering of phonons. In our test, InAs, InSb and black phosphorus, whose calculated gaps are under 0.1 eV, came within 13% of their measured conductivities. Cu, TiC and θ-TaN came within 15% of the lattice's part in published calculations that have that scattering, but W was 4 times as high. Al was about 2 to 3.5 times as high as published even without it. TiN, HfN, TaC and NbC, which were checked for their high values, were 4 to 9 times as high as published lattice parts.", "Its harmonic spectrum, by frozen waves, leaves it unsettled whether any mode is imaginary. The lowest came out at 40i cm⁻¹ at Γ. This metal's bands cross so steeply that the k-mesh of its ground state shows a gap. In our test on such a metal, KMo₃Se₃, a strongly imaginary mode vanished with three times the k-points along its chains.", "The remaining notes are on the crystal's structure and ground state.", "The crystal's relaxation moved far from the starting structure.", "The ground state's bands, in r²SCAN+rVV10, touch or overlap only slightly, and that functional can close a real gap."]}, "run_times": {"this_property": ["Drawing of randomly displaced supercells: 2 s on 4 vCPUs (AMD EPYC).", "r²SCAN+rVV10 single point, 82 runs: from 39 s (54 atoms, 16 k-points) to 2.1 min (90 atoms, 12 k-points) on 16 vCPUs (AMD EPYC), summing to 95 min.", "phono3py, harmonic phonons, after a fit of force constants to given forces (18 atoms, 350 q-points): 1.8 min on 16 vCPUs (AMD EPYC).", "phono3py, phonon Boltzmann transport by relaxation times with three-phonon scattering, after a fit of force constants to given forces (18 atoms, 350 q-points): 3.4 min on 16 vCPUs (AMD EPYC).", "Together these used 27 vCPU-hours."]}}